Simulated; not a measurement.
{"formula": "SiB3", "space_group": "Imma", "property": "point defect", "of": {"defect": "Ga on Si's site", "site": ["Si", "8h", 0, 0.1545, 0.0025]}, "method": {"name": "HSE06 supercell at one k-point, with the atoms held where r²SCAN left them after a search in PBEsol, and corrected for its size", "program": "VASP 6.6.1, with our DFT code for the band gap and the permittivities, our DFT code for the step to the valence-band top, and pydefect 0.10.1 for the correction", "known_error": "Only two deep acceptors' levels were checked, which were 0.06 and 0.13 eV deeper than measured. Any check of this hybrid's levels against measurement, here or in the notes, used r²SCAN's step from the supercell's highest filled level to the valence-band top. None was repeated with the hybrid's own step, which is used here. That step is calculated in our DFT code, and is taken to be the same in VASP."}, "notes": ["Only the nearest neighbours are listed, so longer bonds may be left out.", "The remaining notes are on the crystal's structure and ground state.", "The gap in r²SCAN is typically 20 to 30% too narrow, by our tests."], "caution": "Some of these results are doubtful; see the notes after them.", "structure": {"cell": {"a": 8.363, "b": 12.555, "c": 6.205}, "sites": [["Si", "8h", 0, 0.1545, 0.0025], ["Si", "8i", 0.2315, 0.25, 0.5637], ["B", "8h", 0, 0.0691, 0.7286], ["B", "8h", 0, 0.0744, 0.2764], ["B", "16j", 0.1107, 0.1126, 0.5027], ["B", "16j", 0.1749, 0.0016, 0.3447]], "relaxed_in": "r²SCAN", "starting_structure": "a calculated one from the Materials Project"}, "values": {"host_band_gap_eV": 2.18, "stable_charges": [1, 0, -1], "transition_levels": [{"charges": "+1/0", "above_valence_band_eV": 0.25, "below_conduction_band_eV": 1.93}, {"charges": "0/-1", "above_valence_band_eV": 0.91, "below_conduction_band_eV": 1.26}]}, "ground_state": {"method": "r²SCAN", "program": "our DFT code", "energy_above_hull_meV_per_atom": 0, "magnetic_order": "none"}, "notes_on_the_results": {"notes": ["Charges from +1 to −1 were calculated, in a supercell of 128 atoms whose images lie 10.4 Å apart. There, at one mean-value k-point, away from Γ, VASP relaxed seven defect structures with PBEsol, and then, with r²SCAN, the best at each charge that the defect held. A relaxation stops, often at its first step in the second functional, once it is predicted to gain under 4 meV more in the first or 8 meV in the second, and that gain is counted. One that runs out of steps may have up to 50 meV left. The size correction (after Kumagai and Oba) uses a static permittivity of 8.9 to 15.3 by axis. Of two sites it is on the one that is lowest at a charge of −1, by 0.36 eV in PBEsol. Its other charges were started only there, and on another site its levels may differ.", "VASP then ran HSE06 on three of the defect's structures and on the perfect cell, with the atoms held. Those are the states that were stable in r²SCAN or might become so, and the hybrid hasn't tested any other charge. The valence-band top is the perfect cell's highest level, moved by HSE06's own step from its k-point to the true top, and the gap of 2.2 eV is HSE06's by our DFT code. The step from the perfect cell's highest filled level to the valence-band top is 0.17 eV, by two HSE06 runs in our DFT code on r²SCAN's structures: the perfect supercell at its one k-point, and the crystal's own cell on a k-mesh. Having only one k-point shifts that level, usually downwards through the exact exchange, and counting the step from it cancels that error.", "The study in r²SCAN doesn't give +1 as a stable charge. In the hybrid, our test of the orbitals doesn't show the last carriers there to be the band's own. They may still lie largely on the host's atoms, so that charge is less sure.", "As the Fermi level rises through the gap, the defect's charge goes from +1 to 0, then −1. (+1/0) lies 0.25 eV above the valence-band top and 1.93 eV below the conduction-band bottom. (0/−1) lies 0.91 eV above the valence-band top and 1.26 eV below the conduction-band bottom.", "Counting from the valence-band top, the study from r²SCAN's energies, in the same gap, has (0/−1) at 1.09 eV.", "At a charge of −1, it has 2 B at 1.97 to 2.01 Å and 1 Si at 2.42 Å, where Si had 2 B at 1.98 to 2.01 Å and 1 Si at 2.40 Å. At a charge of 0, with one unpaired electron and 62% of the atoms' spin on one Ga and two B, it has 2 B at 2.08 Å and 1 Si at 2.39 Å, where Si had 2 B at 1.98 to 2.01 Å and 1 Si at 2.40 Å. At a charge of +1, it has 2 B at 2.15 Å and 3 Si at 2.36 to 2.57 Å, where Si had 2 B at 1.98 to 2.01 Å and 3 Si at 2.40 to 2.58 Å."]}, "run_times": {"this_property": ["Our DFT code, r²SCAN single point (32 atoms, 32 k-points): 9 s on 4 vCPUs (AMD EPYC).", "Our DFT code, HSE06 single point with band energies (32 atoms, 36 k-points, bands at 2 k-points): 71 s on 16 vCPUs (AMD EPYC).", "Our DFT code, r²SCAN single point with band energies (32 atoms, 75 k-points, bands at 4 k-points): 5 s on 16 vCPUs (AMD EPYC).", "Our DFT code, r²SCAN DFPT Γ-point phonons, permittivity and Born charges with their ground state (32 atoms, 72 k-points, further k-points of its own for the field's response): 85 s on 16 vCPUs (AMD EPYC).", "pydefect, finite-size charge corrections, 9 runs: 2 to 3 s each on 4 vCPUs, summing to 24 s.", "Our DFT code, HSE06 single point of the perfect supercell for the step to the valence-band top (128 atoms, 1 k-point): 32 s on 16 vCPUs (Intel Xeon).", "Our DFT code, HSE06 single point with band edges for the step to the valence-band top (32 atoms, 80 k-points): 15 s on 16 vCPUs (Intel Xeon).", "Its runs, timed or not, include those on the perfect crystal, and the semilocal search for the defect's structures."]}}